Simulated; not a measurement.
{"formula": "MgNiGe2O6", "space_group": "C2/c", "property": "refractive index and optical absorption", "method": {"name": "r²SCAN+U by independent particles, moved to HSE06's gap, without excitons, local fields, phonons or spin–orbit coupling", "program": "dft", "known_error": "We have no test on magnets, and in our tests on 54 other crystals with direct gaps over 1.2 eV, it missed the refractive index measured below the gap by 3% on average."}, "notes": ["In a magnet one shift for all transitions is crude, and those within an ion's own shell, which colour many such crystals, are missing.", "The onsets share the error of HSE06's gap. In our tests on 44 magnetic insulators of 3d metals, HSE06 missed the measured gap, mostly an edge of absorption, by 0.7 eV on average, and was usually too wide.", "The remaining notes are on the crystal's structure and ground state.", "In our tests on oxides of divalent Mn or Ni, the gap in r²SCAN with a U was mostly too narrow, by up to 1.8 eV.", "r²SCAN+U can choose the wrong magnetic order, or give one to a crystal that really has none."], "values": {"refractive_index_at_long_wavelengths": 1.78, "electronic_permittivity": 3.16, "refractive_index_at_589_nm": 1.81, "refractive_index_at_589_nm_by_polarisation": {"at 8° from c": 1.78, "along b": 1.81, "nearly perpendicular to the bc plane": 1.82}, "birefringence_at_long_wavelengths": 0.04, "birefringence_at_589_nm": 0.042, "abbe_number": 42, "onset_of_direct_absorption_at_1_per_μm_eV": 4.84, "onset_above_band_gap_eV": 0.55, "onset_of_direct_absorption_at_10_per_μm_eV": 5.64, "direct_absorption_at_589_nm_per_μm": 0, "efficiency_of_an_ideal_solar_cell_0.5_μm_thick_by_direct_absorption_percent": 0.0}, "structure": {"cell": {"a": 10.534, "b": 8.825, "c": 5.483, "beta": 113.36}, "sites": [["Mg", "4e", 0, 0.2416, 0.25], ["Ni", "4e", 0, 0.5916, 0.25], ["Ge", "8f", 0.2097, 0.0929, 0.7064], ["O", "8f", 0.1104, 0.4078, 0.1581], ["O", "8f", 0.1179, 0.2585, 0.6551], ["O", "8f", 0.1458, 0.0468, 0.3595]], "relaxed_in": "r²SCAN+U (U = 2.4 eV on Ni)", "starting_structure": "a calculated one from the Alexandria database"}, "ground_state": {"method": "r²SCAN+U", "program": "dft", "energy_above_hull_meV_per_atom": 54, "magnetic_order": "antiferromagnetic"}, "notes_on_the_results": {"notes": ["Every transition is moved up by 1.08 eV, which makes the least direct gap 4.30 eV, as in HSE06. That is also its band gap, to within 0.02 eV.", "The transition across r²SCAN+U's least direct gap is forbidden or nearly so: its Kane energy 2|p|²/m is under 0.01 eV. The first transition at that point whose mean Kane energy is 1 eV or more lies 1.16 eV higher.", "Direct absorption that is under 1 per μm, but can still matter in a thick piece, begins at the least direct gap of 4.30 eV.", "Some polarisation reaches 1 per μm at 4.70 eV, and at 5.11 eV all of them do, a spread of 0.41 eV. The first polarisation lies along b and the last at 52° from a, 90° apart.", "Up to 11 eV, the mean ε₂, smoothed by 0.1 eV, has peaks of 1.7 at 6.4 eV, 2.2 at 7.1 eV and 2.4 at 8.2 eV.", "The remaining notes are on the crystal's structure and ground state.", "Another structure of this formula, one from the Materials Project in space group C2/c too but with its atoms arranged differently, lies 41 meV per atom below the crystal."]}, "run_times": {"this_property": ["HSE06 single point with band energies (40 atoms, 16 k-points, bands at 5 k-points, spin-polarised): 63 s on 32 vCPUs (AMD EPYC).", "r²SCAN+U single point with independent-particle optics (40 atoms, 90 k-points, 45-point k-mesh for the optics, 311 bands, k·p interpolation between the k-points, spin-polarised): 2.2 min on 16 vCPUs (AMD EPYC).", "r²SCAN+U single point with independent-particle optics (40 atoms, 90 k-points, 1 k-point for the optics, 79 empty bands, spin-polarised): 75 s on 16 vCPUs (AMD EPYC).", "Together these used 90 vCPU-minutes."]}}